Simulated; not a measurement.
{"formula": "NbW14Mo", "space_group": "Cmmm", "property": "optical response and colour of a metal", "method": {"name": "r²SCAN", "program": "dft", "known_error": "In our tests on 21 metals, its reflectance near 633 nm missed the measured one by 4 percentage points in the median, but by 19 to 28 in copper, TiN and AuAl₂, and in an earlier test by 38 in VN."}, "notes": ["The spectrum is that of independent particles, without local fields or spin–orbit coupling. The free electrons' damping isn't calculated, but taken as 0.1 eV. The transitions between bands are smeared by 0.1 eV, and their lifetimes, which would smooth peaks and dips, are left out.", "A reflectance is a flat surface's at normal incidence, and the colour is that of its mirror reflection in daylight. They and ε are means over polarisations. The film is free-standing and has that mean ε, and the sunlight is AM1.5G. The sphere is far smaller than the wavelength, and a value for a range is a mean over photon energy.", "The lowest plasmon is taken as the first energy at which ε₁ rises through zero with an ε₂ under 2, or under 5 if that zero is sharp. The strongest peak of energy loss can lie far higher. Over 8 eV ε₁ often grazes zero, so the plasmon can be many eV wide, and another zero could have counted. Its energy hasn't been tested against measurement."], "values": {"unscreened_plasma_energy_of_free_electrons_eV": 7.13, "polarisation_of_plasmon_and_onset": "none, as they are those of the mean ε", "lowest_plasmon_eV": 15.71, "interband_onset_eV": null, "reflectance_percent": {"450 nm": 52, "550 nm": 56, "633 nm": 57, "650 nm": 57}, "permittivity_at_633_nm": {"ε1": 2.6, "ε2": 27}, "interband_ε2": {"0.5 eV": 21, "0.75 eV": 25, "1 eV": 21, "1.25 eV": 23, "1.5 eV": 26, "2 eV": 26, "3 eV": 20, "5 eV": 21}, "colour_CIELAB": {"L*": 80, "a*": -1, "b*": 3, "C*": 3}, "sunlight_absorbed_by_an_opaque_piece_percent": 38, "daylight_through_a_10_nm_film_percent": 17, "width_of_hyperbolic_range_eV": 0.0, "absorption_of_a_small_sphere_in_water_um2_per_um3": {"400 to 700 nm": 11, "700 to 1350 nm": 4.9}, "mean_interband_ε2_from_800_to_2500_nm": 23}, "structure": {"cell": {"a": 6.347, "b": 8.978, "c": 8.98}, "sites": [["Nb", "2a", 0, 0, 0], ["W", "2c", 0.5, 0, 0.5], ["W", "2d", 0, 0, 0.5], ["W", "4e", 0.25, 0.25, 0], ["W", "4f", 0.25, 0.25, 0.5], ["W", "8n", 0, 0.25, 0.2507], ["W", "8o", 0.2511, 0, 0.2517], ["Mo", "2b", 0.5, 0, 0]], "relaxed_in": "r²SCAN", "starting_structure": "a calculated one from the Alexandria database"}, "ground_state": {"method": "r²SCAN", "program": "dft", "energy_above_hull_meV_per_atom": 4, "magnetic_order": "none"}, "notes_on_the_results": {"notes": ["The free electrons' plasma energy is 7.13 eV (7.2 along a, 7.1 along b and 7.1 along c). The mean ε₁ first rises through zero at 1.43 eV, but with an ε₂ of 27 that is too damped to count as a plasmon. The lowest zero that is sharp, or has little loss, is the plasmon at 15.71 eV.", "Up to 8 eV, the mean ε₂ of the transitions between bands has local peaks of 27 at 1.6 eV and 27 at 5.5 eV. It is already over 1 at 0.3 eV, the lowest energy that is looked at, so no onset is given. A clear window, in which it stays under 1 just above the plasmon, is looked for only where the plasmon lies under 5 eV.", "The absorption of a small sphere of it in water has no strong, clear peak between 0.5 and 5 eV, but rises to 22 μm² per μm³ by 5 eV. The sphere's plasmon needs ε₁ near −3.5 and a small ε₂.", "From 5.29 eV to 5.36 eV, ε₁ is negative for one polarisation and positive for another. But to count as hyperbolic it has to be larger in size than ε₂ in both, and no such range is 0.05 eV wide. Within that stretch it comes nearest at 5.33 eV, where ε is 0.63 + 25i along a, −0.27 + 25i along b and −0.74 + 25i along c."]}, "run_times": {"this_property": ["r²SCAN single point with independent-particle optics (16 atoms, 256 k-points, 275 bands, k·p interpolation between the k-points): 2.4 min on 16 vCPUs (AMD EPYC)."]}}